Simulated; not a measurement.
{"material": "A free film of polar orthorhombic (Pca2₁) HfO2 with (101) faces, 8 layers of cations thick, at its crystal's own lattice, with 1 × (F⁻ added on the polarisation's positive face and H⁺ added on its negative one) in the cell", "series": ["A free film of polar orthorhombic (Pca2₁) HfO2 with (101) faces, 8 layers of cations thick, at its crystal's own lattice. What changes is what cancels the polarisation's bound charge.", "A free film of a compound in the phase polar orthorhombic (Pca2₁) with (101) faces, 8 layers of cations thick, at its crystal's own lattice, with 1 × (F⁻ added on the polarisation's positive face and H⁺ added on its negative one) in the cell. What changes is the compound."], "method": "Plane-wave PAW DFT in VASP 6.6.1, with static nuclei and a 600 eV cutoff, on a neutral periodic film of Hf16O32HF with 14 Å of vacuum and a dipole correction. It was cut from the crystal's r²SCAN+rVV10 structure (indexed on a cell of 5.225, 5.015 and 5.038 Å at 90.0°, 90.0° and 90.0°), with a face of 5.015 × 7.258 Å at 90.0°. Energies are on a 2×1 k-mesh that is shifted off Γ. Levels are on a 2×2 one with Γ, which can miss a band's edge, and so are HSE06's energies, as differences from r²SCAN+rVV10's. One-shot HSE06 is HSE06's energy and levels on r²SCAN+rVV10's orbitals, without self-consistency. There is no vibrational energy, substrate or electrode. The learned potential PET-MAD, with an electrostatic term of ours, relaxed 742 arrangements of a face on 1 cut of the crystal, with the inside held, and then 47 whole films. With its steps, r²SCAN+rVV10 relaxed 2 structures, and this is the lowest that keeps the phase. The others ended +0.02 eV from it. No larger cell was searched, and no other phase unless the film fell into it. Every atom was free, with no symmetry. The other functionals' values are single points on that structure and on its crystal's. By our own marks, a film keeps its phase if at most a twentieth of its middle layers' bonds break, as few are new, and as vectors they lie within 0.35 Å of the crystal's on average. A bond that moves by over 1.2 Å counts as broken.", "known_errors": ["We have no measured energy for this sort of ending.", "The crystals' ionisation energies in HSE06, one-shot or self-consistent, against 9 from photoemission on oxides and GaN: 7% off on average (our mark is 10%), and 3 are too large in size; the changes between them are 71% off (mark 50%), and 24 of 27 go the right way. This missed our marks.", "A search with twice the effort, from another seed, found a lower form, by over 0.02 J/m², in 3 of 34 films with an ending or moved ions that keep their phase. The largest gain was 0.09 J/m², or 8% of their mean surface energy.", "The records give the forms so found, but a film with no such start may have missed as much.", "With hydrogen on the faces, the levels depend on which of several nearly tied arrangements is lowest. In 33 of our first 94 watered films with several forms, those within 0.1 eV of each other differed by over 0.5 eV in the vacuum's step, and by up to 1.9 eV, or 30% of an ionisation energy.", "In PBEsol, Quantum ESPRESSO's energies for each area differ from VASP's by 1.1% on average, in 82 of our bare films.", "On average over the 348 of our bare HfO2 films that had both, one-shot HSE06 differs from self-consistent HSE06 by 0.3% in the energy for each area, +0.05 eV (+0.6%) in the ionisation energy and +0.13 eV (+2.5%) in the gap.", "Another code, our DFT code, with its own PAW files, puts the polar, antipolar and tetragonal crystals' r²SCAN+rVV10 energies over the monoclinic's within 2.1 meV per cation of VASP's, and within 3.5%."], "doubts": ["Some of these results are doubtful; see the notes after them."], "thickness_at_the_crystal's_density_nm": 1.45, "r²SCAN+rVV10_phase": "Of the 81 bonds that its middle has as cut, it has broken 0, and it has made 0 new. As vectors they lie 0.11 Å from the crystal's. The coordination there is 6.8. So it keeps its phase.", "energies": {"about": "The film's energy over that of its crystal and the gases, for the area of its two faces, so it's their mean. The cell takes up 1 HF, as free molecules at 0 K.", "surface_energy_J_per_m2": {"r²SCAN+rVV10": 1.455, "r²SCAN": 1.23, "PBEsol": 1.16, "LDA": 1.337, "one-shot HSE06": 1.147, "HSE06": 1.143, "spread_as_percent_of_the_main_value": 21}, "the_compound's_usual_phase": "monoclinic (P2₁/c)", "the_film's_energy_over_that_phase's_crystal_and_the_gases_meV_per_cation": {"r²SCAN+rVV10": 458.0, "r²SCAN": 410.9, "PBEsol": 389.4, "LDA": 428.1, "one-shot HSE06": 397.7, "HSE06": 397.1}, "its_own_crystal's_part_of_that_meV_per_cation": {"r²SCAN+rVV10": 44.8, "r²SCAN": 61.7, "PBEsol": 60.0, "LDA": 48.6, "one-shot HSE06": 71.9, "HSE06": 72.4}, "energy_of_the_change_from_the_bare_film_eV": {"for": "each pair of charges", "r²SCAN+rVV10": -4.154, "r²SCAN": -3.946, "PBEsol": -3.679, "LDA": -3.951, "one-shot HSE06": -3.561, "HSE06": -3.543, "methods_agree_on_the_sign": "yes"}}, "r²SCAN+rVV10_stress": {"about": "The film's stress beyond its crystal's, as the mean of its two faces. It's positive where a face would shrink, and x is along the cell's first axis.", "surface_stress_N_per_m": {"xx": 0.67, "yy": 5.64, "xy": -1.47}}, "r²SCAN+rVV10_polarisation": {"the_crystal's_bound_charge_by_formal_charges": "0.91 e on each face of the cell (40 μC/cm²), positive on the bottom", "opposite_charge_of_the_moved_ions_e": 1, "cations'_mean_shift_against_the_anions_along_x_y_and_the_normal_A": {"in_the_crystal": [0.0, -0.199, -0.207], "in_the_film's_middle": [0.001, -0.22, -0.234]}, "about_that_shift": "The film's is the crystal's, plus the mean change in each middle cation's offset from the centre of the 8 anions that are its nearest in the unstrained crystal.", "that_shift_in_the_middle_along_the_crystal's_as_percent_of_it": 112}, "levels_eV": {"the_top's_vacuum_over_the_bottom's": {"r²SCAN+rVV10": -0.88, "r²SCAN": -0.89, "PBEsol": -0.84, "LDA": -0.83, "HSE06": -0.99}, "about_the_edges": "Against the vacuum beside each face. The film's own edges are its last filled and first empty levels, wherever in the film they lie. The crystal's edges are those of the bulk, placed by the mean potential at the middle layers' cations, so they leave out surface states and confinement.", "the_film's_own_edges": {"r²SCAN+rVV10": {"top": {"ionisation_energy": 6.06, "electron_affinity": 1.63}, "bottom": {"ionisation_energy": 6.95, "electron_affinity": 2.52}, "gap": 4.43}, "one-shot HSE06": {"top": {"ionisation_energy": 6.81, "electron_affinity": 1.38}, "bottom": {"ionisation_energy": 7.69, "electron_affinity": 2.26}, "gap": 5.43}, "HSE06": {"top": {"ionisation_energy": 6.66, "electron_affinity": 1.43}, "bottom": {"ionisation_energy": 7.66, "electron_affinity": 2.43}, "gap": 5.23}}, "the_crystal's_edges": {"r²SCAN+rVV10": {"top": {"ionisation_energy": 6.17, "electron_affinity": 1.25}, "bottom": {"ionisation_energy": 7.05, "electron_affinity": 2.14}, "gap": 4.91}, "one-shot HSE06": {"top": {"ionisation_energy": 6.92, "electron_affinity": 0.76}, "bottom": {"ionisation_energy": 7.8, "electron_affinity": 1.65}, "gap": 6.15}, "HSE06": {"top": {"ionisation_energy": 6.81, "electron_affinity": 0.74}, "bottom": {"ionisation_energy": 7.8, "electron_affinity": 1.74}, "gap": 6.06}}, "change_in_the_crystal's_ionisation_energy_from_the_bare_film_as_the_faces'_mean": {"r²SCAN+rVV10": -0.17, "one-shot HSE06": -0.17, "HSE06": -0.19, "methods_agree_on_the_sign": "yes"}}, "r²SCAN+rVV10_structure": {"about": "Coordinations are Hoppe's effective ones, with their weighted bond lengths. An anion's charge is Bader's, with its hydrogens'. A face's anions are those down to 1.2 Å under its outer layer of cations.", "space_group_within_0.05_A": "P1", "its_cut_leaves_two_like_faces": false, "the_crystal": {"coordination": 6.8, "bond_A": 2.131, "bader_charge_e": 2.66, "anions": ["4 O on 3 cations at 2.10 Å, -1.32 e", "4 O on 4 cations at 2.17 Å, -1.34 e"]}, "layers_of_cations_from_the_top": {"coordination": [5.1, 6.5, 6.8, 6.8, 6.7, 6.8, 6.7, 5.2], "bond_A": [2.065, 2.124, 2.13, 2.132, 2.133, 2.141, 2.153, 2.061], "bader_charge_e": [2.6, 2.66, 2.66, 2.66, 2.66, 2.67, 2.66, 2.61]}, "spacings_between_them_A": [1.615, 1.911, 1.78, 1.822, 1.813, 1.829, 1.654], "their_changes_from_the_crystal's_percent": [-10.9, 5.4, -1.8, 0.5, 0.0, 0.8, -8.8], "each_face's_anions_and_any_foreign_ones_inside": {"top": ["1 O on 2 cations at 1.97 Å, -1.25 e", "3 O on 3 cations at 2.13 Å, -1.32 e", "1 OH on 2 cations at 2.22 Å, -0.70 e"], "bottom": ["1 F on 2 cations at 2.22 Å, -0.77 e", "1 O on 2 cations at 2.02 Å, -1.27 e", "3 O on 3 cations at 2.15 Å, -1.31 e"]}, "cell_A": [[5.015, 0.0, 0.0], [0.0, 7.258, 0.0], [0.0, 0.0, 28.6]], "fractional_positions": {"H": "0.0927 0.9722 0.7547", "O": "0.8996 0.9750 0.7527; 0.5715 0.4732 0.7238; 0.0678 0.6049 0.7168; 0.4660 0.9954 0.7156; 0.0679 0.2265 0.6858; 0.4586 0.7318 0.6564; 0.9233 0.8581 0.6549; 0.5327 0.2506 0.6524; 0.9312 0.4913 0.6217; 0.5441 0.9918 0.5934; 0.0745 0.1167 0.5915; 0.4650 0.5074 0.5892; 0.0760 0.7521 0.5588; 0.4590 0.2508 0.5295; 0.9254 0.3775 0.5274; 0.5407 0.7660 0.5263; 0.9185 0.0133 0.4968; 0.5443 0.5082 0.4662; 0.0809 0.6433 0.4656; 0.4553 0.0266 0.4623; 0.0899 0.2712 0.4345; 0.9155 0.9146 0.4041; 0.4589 0.7755 0.4035; 0.5502 0.2805 0.3957; 0.9110 0.5408 0.3764; 0.0797 0.1964 0.3418; 0.4450 0.5561 0.3382; 0.5498 0.0293 0.3320; 0.1025 0.8364 0.3193; 0.8651 0.5395 0.2858; 0.4077 0.3192 0.2720; 0.3642 0.8212 0.2453", "Hf": "0.7162 0.2172 0.7153; 0.7376 0.7468 0.7121; 0.2555 0.4808 0.6642; 0.2717 0.0036 0.6502; 0.7315 0.7300 0.5949; 0.7334 0.2686 0.5860; 0.2667 0.9926 0.5320; 0.2696 0.5244 0.5244; 0.7344 0.2484 0.4674; 0.7319 0.7861 0.4615; 0.2701 0.5073 0.4072; 0.2708 0.0480 0.3949; 0.7512 0.7682 0.3473; 0.7229 0.3184 0.3269; 0.2547 0.0540 0.2804; 0.2461 0.5937 0.2782", "F": "0.8872 0.1439 0.2611"}}, "notes_on_the_results": {"doubts": ["The bare film that its change counts from is only metastable, 0.27 J/m² over one that has left the phase, in r²SCAN+rVV10."]}, "run_times": ["a crystal's r²SCAN+rVV10 relaxation in VASP, with steps from PET-MAD (12 atoms): 430 s on 8 vCPUs (AMD EPYC).", "a search of the faces with the learned potential PET-MAD, 5 runs (48 to 50 atoms): 256 to 490 s each on 16 vCPUs (AMD EPYC, Intel Xeon).", "a film's r²SCAN+rVV10 relaxation in VASP, with steps from PET-MAD, 6 runs (48 to 50 atoms): 435 to 1,307 s each on 16 vCPUs (AMD EPYC, Intel Xeon).", "relaxations with the learned potential PET-MAD, 5 runs (48 to 50 atoms): 31 to 105 s each on 8 vCPUs (AMD EPYC, Intel Xeon).", "a film's single points in VASP, in r²SCAN+rVV10, r²SCAN, PBEsol and the LDA, with Bader's charges by critic2, 2 runs (48 to 50 atoms): 699 to 816 s each on 16 vCPUs (AMD EPYC, Intel Xeon).", "a film's one-shot HSE06 single point in VASP, after one in r²SCAN+rVV10, 2 runs (48 to 50 atoms): 461 to 755 s each on 16 vCPUs (Intel Xeon).", "a film's HSE06 single point in VASP, after one in r²SCAN+rVV10, 2 runs (48 to 50 atoms): 3,034 to 5,646 s each on 32 vCPUs (AMD EPYC, Intel Xeon).", "a crystal's single points in VASP, in r²SCAN+rVV10, r²SCAN, PBEsol and the LDA, with Bader's charges by critic2, 2 runs (12 atoms): 183 to 257 s each on 8 vCPUs (AMD EPYC).", "a crystal's one-shot HSE06 single point in VASP, after one in r²SCAN+rVV10, 3 runs (12 atoms): 124 to 227 s each on 8 vCPUs (AMD EPYC).", "a crystal's HSE06 single point in VASP, after one in r²SCAN+rVV10, 3 runs (12 atoms): 583 to 751 s each on 32 vCPUs (AMD EPYC).", "a crystal's r²SCAN+rVV10 relaxation in VASP, with steps from PET-MAD (12 atoms): 473 s on 16 vCPUs (AMD EPYC).", "a crystal's single points in VASP, in r²SCAN+rVV10, r²SCAN, PBEsol and the LDA, with Bader's charges by critic2 (12 atoms): 176 s on 16 vCPUs (AMD EPYC).", "a molecule's r²SCAN+rVV10 relaxation in VASP, and its single points in the other functionals (2 atoms): 496 s on 16 vCPUs (AMD EPYC)."]}